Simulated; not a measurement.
{"formula": "Sr3Ge2B6O16", "space_group": "P-1", "property": "point defect", "of": {"defect": "Li on Sr's site", "site": ["Sr", "1a", 0, 0, 0]}, "method": {"name": "DD-RSH-CAM supercell at one k-point, with the atoms held where r²SCAN left them after a search in PBEsol, and corrected for its size", "program": "VASP 6.6.1, with our DFT code for the band gap and the permittivities, and pydefect 0.10.1 for the correction", "known_error": "Four deep acceptors' levels were 0.4 to 1.2 eV deeper than measured."}, "notes": ["VASP then ran DD-RSH-CAM on four of the defect's structures and on the perfect cell, with the atoms held. Those are the states that were stable in r²SCAN or might become so, and the hybrid hasn't tested any other charge. The valence-band top is the perfect cell's highest level, moved by r²SCAN's step from its k-point to the true top, and the gap of 9.0 eV is DD-RSH-CAM's by our DFT code. DD-RSH-CAM's share of exact exchange falls from 100% at short range to 34% at long range, which is the inverse of the crystal's electronic permittivity, and is half way between at 0.3 Å.", "This Li has no valence electron left to give once the defect's charge is −1, so at +1 the further holes are on the host's atoms. Only the nearest neighbours are listed, so longer bonds may be left out.", "The remaining notes are on the crystal's structure and ground state.", "The gap in r²SCAN is typically 20 to 30% too narrow, by our tests."], "caution": "Some of these results are doubtful; see the notes after them.", "structure": {"cell": {"a": 5.005, "b": 7.343, "c": 8.483, "alpha": 76.49, "beta": 77.2, "gamma": 89.74}, "sites": [["Sr", "1a", 0, 0, 0], ["Sr", "2i", 0.0967, 0.593, 0.7575], ["Ge", "2i", 0.2991, 0.1856, 0.553], ["B", "2i", 0.2707, 0.7422, 0.3042], ["B", "2i", 0.46, 0.3117, 0.9606], ["B", "2i", 0.4611, 0.0903, 0.2409], ["O", "2i", 0.0293, 0.3074, 0.6406], ["O", "2i", 0.1869, 0.3216, 0.9883], ["O", "2i", 0.266, 0.1827, 0.3535], ["O", "2i", 0.2935, 0.9639, 0.6885], ["O", "2i", 0.3312, 0.9347, 0.2043], ["O", "2i", 0.3748, 0.6112, 0.1974], ["O", "2i", 0.3871, 0.704, 0.454], ["O", "2i", 0.409, 0.7719, 0.9147]], "relaxed_in": "r²SCAN", "starting_structure": "a measured one from the Crystallography Open Database"}, "values": {"host_band_gap_eV": 8.95, "stable_charges": [1, 0, -1], "further_charges_may_be_stable": true, "transition_levels": [{"charges": "+1/0", "above_valence_band_eV": 1.49, "below_conduction_band_eV": 7.46}, {"charges": "0/-1", "above_valence_band_eV": 2.75, "below_conduction_band_eV": 6.2}]}, "ground_state": {"method": "r²SCAN", "program": "our DFT code", "energy_above_hull_meV_per_atom": 0, "magnetic_order": "none"}, "notes_on_the_results": {"notes": ["Charges from +3 to −1 were calculated, in a supercell of 108 atoms whose images lie 10.2 Å apart. There, at one mean-value k-point, away from Γ, VASP relaxed 19 defect structures with PBEsol, and then, with r²SCAN, the best at each charge that the defect held. A relaxation stops, often at its first step in the second functional, once it is predicted to gain under 4 meV more in the first or 8 meV in the second, and that gain is counted. One that runs out of steps may have up to 50 meV left. The size correction (after Kumagai and Oba) uses a static permittivity of 7.4 to 9.2 by axis. Of two sites it is on the one that is lowest at a charge of −1, by 0.21 eV in PBEsol. Its other charges were started only there, and on another site its levels may differ.", "As the Fermi level rises through the gap, the defect's charge goes from +1 to 0, then −1. (+1/0) lies 1.49 eV above the valence-band top and 7.46 eV below the conduction-band bottom. (0/−1) lies 2.75 eV above the valence-band top and 6.20 eV below the conduction-band bottom.", "Counting from the valence-band top, the study from r²SCAN's energies, in HSE06's gap of 6.6 eV, has (0/−1) at 1.94 eV. That puts (0/−1) 4.67 eV below HSE06's conduction-band bottom. That study's energy at a charge of 0 isn't plain r²SCAN's, whose self-interaction tends to spread a carrier. The trapped hole's energy is taken from its orbital, as calculated in the same structure without that carrier.", "At a charge of −1, it has 4 O at 1.96 to 2.84 Å, where Sr had 8 O at 2.52 to 2.80 Å (of which 4 O are now 3.23 to 3.60 Å away), and lies 0.9 Å off the site. At a charge of 0, with one unpaired electron and 81% of the atoms' spin on one O, it has 5 O at 1.96 to 2.68 Å, where Sr had 8 O at 2.52 to 2.80 Å (of which 3 O are now 3.26 to 3.70 Å away), and lies 0.9 Å off the site. At a charge of +1, it has 4 O at 1.92 to 2.54 Å, where Sr had 8 O at 2.52 to 2.80 Å (of which 4 O are now 2.84 to 3.58 Å away), and lies 0.9 Å off the site, and one B atom has moved 0.9 Å off its site, and two O have formed a bond of 1.55 Å.", "At a charge of 0, DD-RSH-CAM leaves a force of 1.6 eV/Å, net of any in the perfect cell, on an atom, so that state might gain up to some tenths of an eV by relaxing. With self-interaction taken out, the study in r²SCAN traps a hole 1.94 eV from the valence-band top, at a charge of 0. Methods can differ by half an eV or more on such a carrier, even on one structure.", "No starting structure put a second hole into the first one's distortion, so a state with two may lie lower than any here, which would deepen its level or add one.", "In the study in r²SCAN, the last hole at a charge of +1 is bound hardly more deeply, if at all, than one that traps itself in the perfect crystal, which gains 1.06 eV with its self-interaction avoided. So it may belong or pass to the host, and that charge may not be stable. In our tests on nine oxides of Zn, Cd or main-group metals, DD-RSH-CAM's gap was always wider than the measured one, by 0.7 eV on average. So this gap may be too wide, and levels may lie nearer one edge or both than is given."]}, "run_times": {"this_property": ["Our DFT code, r²SCAN DFPT permittivity and Born charges with their ground state (27 atoms, 36 k-points, further k-points of its own for the field's response): 20 s on 16 vCPUs (AMD EPYC).", "Our DFT code, RPA@r²SCAN dielectric matrix at one q-point with its ground state (27 atoms, 2 k-points, 1,232 empty bands, 150 eV screening cutoff): 34 s on 16 vCPUs (Intel Xeon).", "Our DFT code, DD-RSH-CAM single point (27 atoms, 24 k-points): 83 s on 16 vCPUs (Intel Xeon).", "Our DFT code, DD-RSH-CAM's screened stand-in single point with band energies (27 atoms, 24 k-points, bands at 1 k-point): 1.8 min on 16 vCPUs (Intel Xeon).", "Our DFT code, r²SCAN single point (27 atoms, 36 k-points): 20 s on 4 vCPUs (Intel Xeon).", "Our DFT code, HSE06 single point with band energies (27 atoms, 24 k-points, bands at 1 k-point): 2.9 min on 16 vCPUs (Intel Xeon).", "Our DFT code, r²SCAN single point with band energies (27 atoms, 72 k-points, bands at 4 k-points): 16 s on 16 vCPUs (Intel Xeon).", "Our DFT code, r²SCAN DFPT Γ-point phonons, permittivity and Born charges with their ground state (27 atoms, 36 k-points, further k-points of its own for the field's response): 73 s on 16 vCPUs (AMD EPYC).", "pydefect, finite-size charge corrections, 37 runs: 2 to 5 s each on 4 vCPUs, summing to 89 s.", "Its runs, timed or not, include those on the perfect crystal, and the semilocal search for the defect's structures."]}}